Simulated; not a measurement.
{"formula": "V3BO6", "space_group": "Pnma", "property": "magnetocrystalline anisotropy and orbital moments", "method": {"name": "r²SCAN with spin–orbit coupling, by second variation with a local stand-in for r²SCAN's exchange–correlation kernel in the spins' response", "program": "dft", "known_error": "On insulators with first-row d³ or high-spin d⁵ ions in our tests, it missed the measured anisotropy by up to 0.35 meV per magnetic atom."}, "notes": ["The finest k-mesh has 864 points, with 209 empty bands and a smearing of 0.1 eV.", "An element's sites are numbered as they come in the structure.", "The remaining notes are on the crystal's structure and ground state.", "In our tests on oxides, the gap in r²SCAN with a U missed measured ones by 0.5 eV on average, and was about as often too wide as too narrow.", "r²SCAN+U can choose the wrong magnetic order, or give one to a crystal that really has none."], "caution": "Some of these results are doubtful; see the notes after them.", "structure": {"cell": {"a": 10.179, "b": 8.575, "c": 4.427}, "sites": [["V", "4c", 0.0913, 0.25, 0.0347], ["V", "8d", 0.1295, 0.5693, 0.526], ["B", "4c", 0.2786, 0.25, 0.5952], ["O", "4c", 0.2752, 0.25, 0.273], ["O", "4c", 0.4128, 0.25, 0.7316], ["O", "8d", 0.0311, 0.0828, 0.2696], ["O", "8d", 0.2126, 0.1104, 0.7384]], "relaxed_in": "r²SCAN+U (U = 1 eV on V)", "starting_structure": "a calculated one from the Materials Project"}, "values": {"anisotropy_constant_MJ_per_m3": null}, "ground_state": {"method": "r²SCAN+U", "program": "dft", "energy_above_hull_meV_per_atom": 0, "magnetic_order": "ferromagnetic"}, "notes_on_the_results": {"notes": ["None of the figures below is given as a value, since r²SCAN loses the gap that the crystal has in its ground state.", "Spin–orbit coupling is added to the collinear state by second variation. In r²SCAN the spin moments within atomic spheres are V1 1.55, V2 1.49, O3 −0.08 μB. This calculation leaves out the U, so its moments and gap differ from the ground state's. The net spin moment gives μ₀M = 0.72 T.", "The easiest direction comes out as b. Spins along a cost 0.0081 meV per magnetic atom more, and along c, the hardest, 0.0247. The barrier between the first two is K = 0.040 MJ/m³, to within about 0.005 from the k-points and their smearing.", "Orbital moments within atomic spheres, in second variation, with the spins along b and then along a, and positive where parallel to the atom's spin: V1 −0.033 and −0.023; V2 −0.030 and −0.033 μB.", "The remaining notes are on the crystal's structure and ground state.", "The gap depends on the magnetic order: on the k-points of the final runs in r²SCAN+U, an order with opposed spins at +2.4 meV per V has a gap about 0.4 eV wider than the given order's."]}, "run_times": {"this_property": ["r²SCAN single point with force-theorem magnetic anisotropy, 3 runs (40 atoms, spin-polarised): from 78 s (54 k-points) to 7.4 min (108 k-points, 864-point k-mesh for the non-self-consistent bands) on 16 vCPUs (AMD EPYC), summing to 11 min.", "pymatgen, Ewald sums of magnetic dipoles: 1 s on 4 vCPUs (AMD EPYC).", "Together these used 2.9 vCPU-hours."]}}